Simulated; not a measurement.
{"formula": "AgBS2", "space_group": "R3c", "property": "point defect", "of": {"defect": "S vacancy", "site_is_one_of": [["S", "18b", 0.0429, 0.2461, 0.6417], ["S", "18b", 0.131, 0.0229, 0.1217]]}, "method": {"name": "HSE06 supercell at one k-point, with the atoms held where r²SCAN left them after a search in PBEsol, and corrected for its size", "program": "VASP 6.6.1, with our DFT code for the band gap and the permittivities, and pydefect 0.10.1 for the correction", "known_error": "Seven anion vacancies' levels were 0.5 eV from measured ones on average."}, "notes": ["Charges from +2 to −2 were calculated, in a supercell of 48 atoms whose images lie 10.2 Å apart. There, at one mean-value k-point, away from Γ, VASP relaxed twelve defect structures with PBEsol, and then, with r²SCAN, the best at each charge that the defect held. A relaxation stops, often at its first step in the second functional, once it is predicted to gain under 4 meV more in the first or 8 meV in the second, and that gain is counted. One that runs out of steps may have up to 50 meV left. The size correction (after Kumagai and Oba) uses a static permittivity of 5.0 to 7.4 by axis.", "VASP then ran HSE06 on six of the defect's structures and on the perfect cell, with the atoms held. Those are the states that were stable in r²SCAN or might become so, and the hybrid hasn't tested any other charge. The valence-band top is the perfect cell's highest level, moved by r²SCAN's step from its k-point to the true top, and the gap of 3.0 eV is HSE06's by our DFT code.", "Only the nearest neighbours are listed, so longer bonds may be left out.", "The remaining notes are on the crystal's structure and ground state.", "r²SCAN puts Cu's and Ag's filled d levels too high, so such a compound's gap is typically 0.6 to 1.1 eV too narrow, and can close."], "caution": "Some of these results are doubtful; see the notes after them.", "structure": {"cell": {"a": 15.517, "c": 7.322}, "sites": [["Ag", "18b", 0.0131, 0.4686, 0], ["B", "18b", 0.021, 0.1208, 0.6265], ["S", "18b", 0.0429, 0.2461, 0.6417], ["S", "18b", 0.131, 0.0229, 0.1217]], "relaxed_in": "r²SCAN", "starting_structure": "a guess, made by putting other elements into another crystal's structure, and relaxing or resizing it with learned potentials"}, "values": {"host_band_gap_eV": 3.04, "stable_charges": [2, 0, -1], "further_charges_may_be_stable": true, "transition_levels": [{"charges": "+2/0", "above_valence_band_eV": 0.2, "below_conduction_band_eV": 2.84}, {"charges": "0/-1", "above_valence_band_eV": 2.57, "below_conduction_band_eV": 0.47}]}, "ground_state": {"method": "r²SCAN", "program": "our DFT code", "energy_above_hull_meV_per_atom": 0, "magnetic_order": "none"}, "notes_on_the_results": {"notes": ["As the Fermi level rises through the gap, the defect's charge goes from +2 to 0, then −1. (+2/0) lies 0.20 eV above the valence-band top and 2.84 eV below the conduction-band bottom. It takes more than one electron at once, but there the charge +1 lies 0.06 eV higher, so near that a negative U isn't shown. (0/−1) lies 2.57 eV above the valence-band top and 0.47 eV below the conduction-band bottom.", "Counting from the valence-band top, the study from r²SCAN's energies, in the same gap, has (+2/0) at 0.16 eV; (0/−1) at 2.47 eV; (−1/−2) at 2.92 eV.", "At a charge of +2, one Ag atom nearby moves 1.5 Å away from the site, and then has 2 S at 2.34 Å, while 2 other Ag atoms move 0.9 Å away from the site. At a charge of 0, one Ag atom nearby moves 1.3 Å towards the site, and then has 1 B at 2.25 Å, 1 S at 2.56 Å and 1 Ag at 2.71 Å, while one other Ag atom moves 1.0 Å. At a charge of −1, with one unpaired electron and 35% of the atoms' spin on one B, one Ag atom nearby moves 1.3 Å towards the site, and then has 1 B at 2.20 Å, 1 S at 2.57 Å and 1 Ag at 2.78 Å, while 2 other Ag atoms move 0.8 to 0.9 Å.", "It didn't settle on every site, so a lower one may have been missed. That near the valence-band top, and at so high a charge, (+2/0) may not lie in the gap at all, given the error of the correction for the cell's size.", "HSE06 often makes so wide a gap too narrow, by a few tenths of an eV or, in the widest, by over 2 eV, so levels may lie further from one edge or both than is given, and one just inside the true gap may be missed.", "The remaining notes are on the crystal's structure and ground state.", "Only estimates put some other structures of this formula higher, so one may still be lower. They rest partly on stored DFT results in our DFT code's r²SCAN+rVV10, shifted by a fit to the scale of our DFT code's r²SCAN, and partly on a structure that a learned potential relaxed, and DFT didn't."]}, "run_times": {"this_property": ["Our DFT code, r²SCAN single point (24 atoms, 28 k-points): 29 s on 4 vCPUs (Intel Xeon).", "Our DFT code, HSE06 single point with band energies (24 atoms, 28 k-points, bands at 2 k-points): 3.8 min on 16 vCPUs (AMD EPYC).", "Our DFT code, r²SCAN single point with band energies (24 atoms, 54 k-points, bands at 4 k-points): 52 s on 4 vCPUs (Intel Xeon).", "Our DFT code, r²SCAN DFPT Γ-point phonons, permittivity and Born charges with their ground state (24 atoms, 32 k-points, further k-points of its own for the field's response): 95 s on 16 vCPUs (AMD EPYC).", "pydefect, finite-size charge corrections, 23 runs: 2 to 3 s each on 4 vCPUs, summing to 49 s.", "Its runs, timed or not, include those on the perfect crystal, and the semilocal search for the defect's structures."]}}